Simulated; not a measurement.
{"formula": "YSc2N3", "space_group": "Immm", "property": "large polarons", "method": {"name": "r²SCAN, by Fröhlich's model and Feynman's solution of it, from the band masses, the Born charges and the vibrations at Γ", "program": "dft", "known_error": "In our tests on six simple semiconductors and halides, the electrons' coupling lay within 20% of the value that follows from measurements in five (listed by Devreese, arXiv:cond-mat/0004497) and was half of it in CuCl (whose measured phonon we took from memory), and holes, edges of d or f bands and compounds of Pb, Bi or Po weren't tested."}, "notes": ["Masses are in electron masses, at the polar phonons' energy from each band edge, and α is the Fröhlich coupling. The model leaves out short-range forces, which can trap a carrier whatever its α.", "Here k is in the reciprocal vectors of the cell that is given."], "caution": "Some of these results are doubtful; see the notes after them.", "structure": {"cell": {"a": 3.27, "b": 4.663, "c": 9.843}, "sites": [["Y", "2a", 0, 0, 0], ["Sc", "4i", 0, 0, 0.3315], ["N", "2d", 0.5, 0, 0.5], ["N", "4j", 0.5, 0, 0.1762]], "relaxed_in": "r²SCAN", "starting_structure": "a calculated one from the Alexandria database"}, "values": {"electron_frohlich_coupling": null, "electron_polaron_binding_meV": null, "electron_polaron_mass_m_e": null, "hole_frohlich_coupling": 0.86, "hole_polaron_binding_meV": 62, "hole_polaron_mass_m_e": 0.54, "mean_longitudinal_polar_phonon_meV": 71}, "ground_state": {"method": "r²SCAN", "program": "dft", "energy_above_hull_meV_per_atom": 62, "magnetic_order": "none"}, "notes_on_the_results": {"notes": ["ε∞ is 10.20 and ε₀ is 99.7, and 1/ε∞ − 1/ε₀, as a mean over directions, is 0.0878. The longitudinal polar modes that screen most lie between 56 and 78 meV.", "Electrons, at the zone-boundary point k = (0.5, 0, 0.5): the conductivity mass is 0.24, and α uses ⟨√m⟩² = 0.28. Summed over the polar modes, α is 0.65, and with a mean phonon of 71 meV the length √(ħ/2mω) is 13.8 Å. The polaron is bound by 46.4 meV, and its mass is 0.28. With the band's anisotropy, the coupling is taken to add to the polaron's mass as α = 0.79 would in a round band. By direction and band, the masses run from about 0.16 to 1.2 or more, so one mass stands for them only roughly. None of these numbers for the electrons counts as a value, since in r²SCAN another valley at the zone-boundary point k = (0, 0, 1), or a flat stretch of the band, lies within 0.05 eV of their edge, and the model leaves that out.", "Holes, at Γ: the conductivity mass is 0.46, and α uses ⟨√m⟩² = 0.49, over 3 bands. Summed over the polar modes, α is 0.86, and with a mean phonon of 71 meV the length √(ħ/2mω) is 10.4 Å. The polaron is bound by 61.6 meV, and its mass is 0.54. By direction and band, the masses run from about 0.20 to 0.90 or more, so one mass stands for them only roughly.", "With so narrow a calculated gap, ε∞ and a light band's mass can be far off, and the polarons' values with them.", "The remaining notes are on the crystal's structure and ground state.", "In r²SCAN, a gap as narrow as this crystal's is often half the real one, or less."]}, "run_times": {"this_property": ["r²SCAN DFPT Γ-point phonons, permittivity and Born charges with their ground state (6 atoms, 320 k-points, 2,160-point k-mesh for the density and further k-points of its own for the field's response): 1.9 min on 16 vCPUs (Intel Xeon).", "r²SCAN single point with band energies, 5 runs (6 atoms, 320 k-points): from 7 s (bands at 1 k-point) to 10 s (bands at 4 k-points) on 4 vCPUs (Intel Xeon), summing to 41 s.", "Together these used 32 vCPU-minutes."]}}